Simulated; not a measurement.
{"formula": "Sc2CuAl3", "space_group": "R-3m", "property": "Bader charges", "method": {"name": "r²SCAN, with Bader's analysis of the density", "program": "our DFT code", "known_error": "In our tests on over 100 crystals, our DFT code's and VASP's mean charges of an element differed by 0.01 e in the median, and by about 0.3 e at most, in perchlorates, where our DFT code's match a calculation with all the electrons."}, "notes": ["A Bader charge is not an oxidation state: in a salt it's usually smaller, and in an alloy it also counts how the atoms share the space.", "Our own script averages the atoms' charges, and gives any maximum of the density on a bond between two like atoms of a non-metal or metalloid to those atoms.", "Electrons between the atoms, as in an electride, count as an atom's unless the density has a maximum there."], "caution": "The crystal's structure or ground state is in some doubt; see the notes after the results.", "values": {"mean_charges_e": {"Sc": 1.4, "Cu": -1.74, "Al": -0.36}, "mean_basin_volumes_Å3": {"Sc": 12.4, "Cu": 22.1, "Al": 18.5}}, "structure": {"cell": {"a": 5.329, "c": 12.47}, "sites": [["Sc", "6c", 0, 0, 0.3754], ["Cu", "3a", 0, 0, 0], ["Al", "9d", 0.5, 0, 0.5]], "relaxed_in": "r²SCAN", "starting_structure": "a calculated one, made by putting other elements into a structure from the Materials Project or the Crystallography Open Database and relaxing it with the learned potential PET-OMat"}, "ground_state": {"method": "r²SCAN", "program": "our DFT code", "energy_above_hull_meV_per_atom": 0, "magnetic_order": "none", "kind_of_order_is_decided_in_this_method": false}, "notes_on_the_results": {"notes": ["The remaining notes are on the crystal's structure and ground state.", "The magnetic order is undecided, since the lowest states are too close to rank with confidence."]}, "run_times": {"this_property": ["Our DFT code, r²SCAN single point with Bader charges (6 atoms, 1,024 k-points): 17 s on 4 vCPUs (AMD EPYC)."]}}